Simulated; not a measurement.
{"formula": "LuGaO3", "space_group": "P6_3cm", "property": "Raman spectrum", "method": {"name": "harmonic modes at Γ, from force constants, Born charges and Raman tensors by perturbation theory in r²SCAN, with Placzek's formula for a powder's areas at 532 nm and 300 K, off resonance", "program": "The DFT code, with our own scripts for the modes, their symmetries and their areas", "known_error": "In our tests on 40 insulators, half of 110 measured Raman lines were met within 1.4%, and nine in ten within 7%; the line of largest area was the one that is measured strongest in 8 of 10 crystals (whose spectra we took from memory), and no efficiency was set against a measured one."}, "notes": ["Strongest means of largest area. Widths aren't calculated, and a narrow line may stand taller.", "Only a few kinds of bond are examined in naming a mode's motion, so it may also stretch others.", "Polar modes are given at their transverse frequencies, with only the Raman area that is scattered within about 15 cm⁻¹ of those. Their longitudinal and oblique waves scatter at other frequencies, and are left out of the lines, the total and the shares.", "The remaining notes are on the crystal's structure and ground state.", "The gap in r²SCAN is typically 20 to 30% too narrow, by our tests."], "structure": {"cell": {"a": 5.933, "c": 11.615}, "sites": [["Lu", "2a", 0, 0, 0], ["Lu", "4b", "1/3", "2/3", 0.0426], ["Ga", "6c", 0.3342, 0, 0.2751], ["O", "2a", 0, 0, 0.2988], ["O", "4b", "1/3", "2/3", 0.2552], ["O", "6c", 0.3048, 0, 0.112], ["O", "6c", 0.3615, 0, 0.4369]], "relaxed_in": "r²SCAN", "starting_structure": "a calculated one from the Materials Project"}, "values": {"lines_allowed_by_symmetry": 38, "strongest_line_cm-1": 669, "strongest_line_percent_of_area": 35, "strongest_line_efficiency_1e-9_per_cm_per_sr": 63, "total_efficiency_1e-9_per_cm_per_sr": 180, "lines": [{"frequency_cm-1": 76, "symmetry": "E2", "area_percent_of_strongest": "<1", "kinetic_energy_and_motion": "Lu 91%"}, {"frequency_cm-1": 117, "symmetry": "E2", "area_percent_of_strongest": 36, "kinetic_energy_and_motion": "Ga 87%"}, {"frequency_cm-1": 118, "symmetry": "A1", "area_percent_of_strongest": 5, "kinetic_energy_and_motion": "Lu 97%"}, {"frequency_cm-1": 129, "symmetry": "E1", "area_percent_of_strongest": "<1", "kinetic_energy_and_motion": "Ga 61%, Lu 33%"}, {"frequency_cm-1": 157, "symmetry": "E2", "area_percent_of_strongest": "<1", "kinetic_energy_and_motion": "Lu 85%"}, {"frequency_cm-1": 159, "symmetry": "E1", "area_percent_of_strongest": "<1", "kinetic_energy_and_motion": "Lu 83%"}, {"frequency_cm-1": 166, "symmetry": "E1", "area_percent_of_strongest": 7, "kinetic_energy_and_motion": "Lu 89%"}, {"frequency_cm-1": 166, "symmetry": "E2", "area_percent_of_strongest": "<1", "kinetic_energy_and_motion": "Lu 85%"}, {"frequency_cm-1": 201, "symmetry": "E1", "area_percent_of_strongest": "<1", "kinetic_energy_and_motion": "Ga 90%"}, {"frequency_cm-1": 202, "symmetry": "E2", "area_percent_of_strongest": "<1", "kinetic_energy_and_motion": "Ga 87%"}, {"frequency_cm-1": 222, "symmetry": "A1", "area_percent_of_strongest": 5, "kinetic_energy_and_motion": "O 37%, Lu 32%, Ga 31%"}, {"frequency_cm-1": 258, "symmetry": "A1", "area_percent_of_strongest": 5, "kinetic_energy_and_motion": "Ga 80%, O 18%"}, {"frequency_cm-1": 261, "symmetry": "E2", "area_percent_of_strongest": "<1", "kinetic_energy_and_motion": "Ga 75%"}, {"frequency_cm-1": 261, "symmetry": "E1", "area_percent_of_strongest": "<1", "kinetic_energy_and_motion": "Ga 75%"}, {"frequency_cm-1": 298, "symmetry": "A1", "area_percent_of_strongest": 29, "kinetic_energy_and_motion": "O 80%"}, {"frequency_cm-1": 328, "symmetry": "E1", "area_percent_of_strongest": 11, "kinetic_energy_and_motion": "O 91%"}, {"frequency_cm-1": 331, "symmetry": "E1", "area_percent_of_strongest": 1, "kinetic_energy_and_motion": "O 89%"}, {"frequency_cm-1": 337, "symmetry": "E2", "area_percent_of_strongest": "<1", "kinetic_energy_and_motion": "O 94%"}, {"frequency_cm-1": 342, "symmetry": "E2", "area_percent_of_strongest": "<1", "kinetic_energy_and_motion": "O 94%"}, {"frequency_cm-1": 380, "symmetry": "E2", "area_percent_of_strongest": "<1", "kinetic_energy_and_motion": "O 99%; stretches Ga–O"}, {"frequency_cm-1": 389, "symmetry": "E1", "area_percent_of_strongest": 2, "kinetic_energy_and_motion": "O 99%; stretches Ga–O"}, {"frequency_cm-1": 398, "symmetry": "E2", "area_percent_of_strongest": 17, "kinetic_energy_and_motion": "O 92%; stretches Ga–O"}, {"frequency_cm-1": 400, "symmetry": "A1", "area_percent_of_strongest": 1, "kinetic_energy_and_motion": "O 56%, Ga 43%"}, {"frequency_cm-1": 417, "symmetry": "E2", "area_percent_of_strongest": "<1", "kinetic_energy_and_motion": "O 96%"}, {"frequency_cm-1": 421, "symmetry": "E1", "area_percent_of_strongest": 6, "kinetic_energy_and_motion": "O 98%"}, {"frequency_cm-1": 424, "symmetry": "E1", "area_percent_of_strongest": 48, "kinetic_energy_and_motion": "O 98%"}, {"frequency_cm-1": 465, "symmetry": "E1", "area_percent_of_strongest": 2, "kinetic_energy_and_motion": "O 95%; stretches Ga–O"}, {"frequency_cm-1": 466, "symmetry": "A1", "area_percent_of_strongest": 1, "kinetic_energy_and_motion": "O 98%"}, {"frequency_cm-1": 483, "symmetry": "E2", "area_percent_of_strongest": 3, "kinetic_energy_and_motion": "O 97%; stretches Ga–O"}, {"frequency_cm-1": 509, "symmetry": "A1", "area_percent_of_strongest": 2, "kinetic_energy_and_motion": "O 97%"}, {"frequency_cm-1": 534, "symmetry": "E2", "area_percent_of_strongest": "<1", "kinetic_energy_and_motion": "O 99%; stretches Ga–O"}, {"frequency_cm-1": 534, "symmetry": "E1", "area_percent_of_strongest": 2, "kinetic_energy_and_motion": "O 100%; stretches Ga–O"}, {"frequency_cm-1": 600, "symmetry": "A1", "area_percent_of_strongest": "<1", "kinetic_energy_and_motion": "O 95%; stretches Ga–O"}, {"frequency_cm-1": 601, "symmetry": "E1", "area_percent_of_strongest": "<1", "kinetic_energy_and_motion": "O 90%; stretches Ga–O"}, {"frequency_cm-1": 603, "symmetry": "E2", "area_percent_of_strongest": "<1", "kinetic_energy_and_motion": "O 90%; stretches Ga–O"}, {"frequency_cm-1": 634, "symmetry": "E2", "area_percent_of_strongest": "<1", "kinetic_energy_and_motion": "O 100%; stretches Ga–O"}, {"frequency_cm-1": 635, "symmetry": "E1", "area_percent_of_strongest": "<1", "kinetic_energy_and_motion": "O 100%; stretches Ga–O"}, {"frequency_cm-1": 669, "symmetry": "A1", "area_percent_of_strongest": 100, "kinetic_energy_and_motion": "O 100%; stretches Ga–O"}], "optical_modes_by_where_symmetry_allows_them": {"Raman": "15E2", "Raman and infrared": "9A1 + 14E1", "neither Raman nor infrared": "5A2 + 5B1 + 10B2"}, "mean_electronic_permittivity": 3.97}, "ground_state": {"method": "r²SCAN", "program": "dft", "energy_above_hull_meV_per_atom": 12, "magnetic_order": "none"}, "notes_on_the_results": {"notes": ["In the vibration at 669 cm⁻¹, with the largest move of an atom taken as 0.1 Å, the first-order changes of length include 0.00 to +0.10 Å for Ga–O (1.89 to 2.00 Å long, and changing most at 1.89) and −0.06 to −0.01 Å for Lu–O (2.22 to 2.47 Å long, and changing most at 2.26).", "For the three strongest lines, the sites with at least 15% of the kinetic energy are: O4 (55%) and O3 (44%) in the A1 line at 669 cm⁻¹; O3 (54%) and O4 (35%) in the E1 line at 424 cm⁻¹; Ga (87%) in the E2 line at 117 cm⁻¹. An element's sites are numbered in the structure's order.", "A separate calculation of its harmonic spectrum, by frozen waves, found no imaginary mode at its own wavevectors."]}, "run_times": {"this_property": ["r²SCAN DFPT Γ-point phonons, permittivity and Born charges with their ground state (30 atoms, 32 k-points, further k-points of its own for the field's response): 7 s on one H100 GPU.", "r²SCAN DFPT Raman tensors and χ⁽²⁾ with their ground state (30 atoms, 18 k-points, 32-point k-mesh for the density and further k-points of its own for the field's response): 2.7 min on 16 vCPUs (AMD EPYC).", "Together these used 43 vCPU-minutes and 7 s of an H100."]}}